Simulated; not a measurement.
{"formula": "NiTh5Se4", "space_group": "I4/m", "property": "Bader charges", "method": {"name": "r²SCAN+rVV10, with Bader's analysis of the density", "program": "our DFT code", "known_error": "In our tests on over 100 crystals, our DFT code's and VASP's mean charges of an element differed by 0.01 e in the median, and by about 0.3 e at most, in perchlorates, where our DFT code's match a calculation with all the electrons."}, "notes": ["A Bader charge is not an oxidation state: in a salt it's usually smaller, and in an alloy it also counts how the atoms share the space.", "Our own script averages the atoms' charges, and gives any maximum of the density on a bond between two like atoms of a non-metal or metalloid to those atoms.", "Electrons between the atoms, as in an electride, count as an atom's unless the density has a maximum there.", "The values leave out spin–orbit coupling."], "values": {"mean_charges_e": {"Ni": -2.1, "Th": 1.65, "Se": -1.54}, "mean_basin_volumes_Å3": {"Ni": 25.8, "Th": 24.3, "Se": 28.0}}, "structure": {"cell": {"a": 9.371, "c": 5.908}, "sites": [["Ni", "2a", 0, 0, 0], ["Th", "2b", 0, 0, 0.5], ["Th", "8h", 0.0994, 0.2804, 0], ["Se", "8h", 0.1931, 0.5917, 0]], "relaxed_in": "r²SCAN+rVV10", "starting_structure": "a calculated one from the Alexandria database"}, "ground_state": {"method": "r²SCAN+rVV10", "program": "our DFT code", "energy_above_hull_meV_per_atom": 0, "magnetic_order": "none"}, "run_times": {"this_property": ["Our DFT code, r²SCAN+rVV10 single point with Bader charges (10 atoms, 360 k-points): 24 s on 16 vCPUs (Intel Xeon)."]}}